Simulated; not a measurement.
{"formula": "Cs5AuBr4", "space_group": "I4/mmm", "property": "band gap", "method": {"name": "HSE06, without phonons or spin–orbit coupling, but for the values that name the coupling", "program": "dft", "known_error": "In our tests on 150 semiconductors to which it gave 1 to 4 eV, HSE06 missed the measured gap by 0.3 eV on average, and was up to about 1 eV too narrow in ionic ones."}, "notes": ["The change that spin–orbit coupling makes to the gap is from HSE06 made self-consistent with it.", "Coordinates of k are in the reciprocal axes of the conventional cell."], "values": {"band_gap_eV": 3.23, "gap_type": "direct", "valence_top_at": "zone-boundary point k = (0.5, 0, 0.5)", "conduction_bottom_at": "zone-boundary point k = (0.5, 0, 0.5)", "least_direct_gap_eV": 3.23, "band_gap_with_spin_orbit_eV": 3.18, "least_direct_gap_with_spin_orbit_eV": 3.18}, "structure": {"cell": {"a": 5.096, "c": 36.034}, "sites": [["Cs", "2a", 0, 0, 0], ["Cs", "4e", 0, 0, 0.1999], ["Cs", "4e", 0, 0, 0.4004], ["Au", "2b", 0, 0, 0.5], ["Br", "4e", 0, 0, 0.0998], ["Br", "4e", 0, 0, 0.3002]], "relaxed_in": "r²SCAN+rVV10", "starting_structure": "a calculated one from the Alexandria database"}, "ground_state": {"method": "r²SCAN+rVV10", "program": "dft", "energy_above_hull_meV_per_atom": 56, "band_gap_eV": 2.97, "band_gap_with_spin_orbit_eV": 2.9, "magnetic_order": "none"}, "run_times": {"this_property": ["HSE06 single point with band energies, 2 runs (10 atoms, 25 k-points): 8 s (bands at 1 k-point) and 24 s (bands at 3 k-points) on 16 vCPUs (Intel Xeon).", "HSE06+SOC single point with band energies (10 atoms, 25 k-points, bands at 1 k-point): 68 s on 32 vCPUs (Intel Xeon).", "Together these used 45 vCPU-minutes."]}}